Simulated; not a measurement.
{"formula": "Sc3AgN", "space_group": "I4/mcm", "property": "surface energy and work function", "of": {"face": "(1 0 1)", "termination": "half a plane of ScAg, with Sc at 0.24 Å beneath it as cut"}, "method": {"name": "r²SCAN on a slab", "program": "dft", "known_error": "In our r²SCAN tests, work functions were 0.2 eV too low on average and up to 0.7 (37 faces of 16 crystals), and five elements' mean surface energies within 21% of measurement; compounds' are untested."}, "notes": ["The surface stress is rough: in our test on one face of a metal, it went from 0.8 to 1.9 N/m with the mesh and the thickness.", "The cut leaves half of one plane on each side, and a face that ends in a whole plane can have very different values.", "The slab is bare and stoichiometric. A learned potential (PET-OMat) chose its cut and starting positions, from which r²SCAN relaxed it. A reconstruction may have been missed, and no other thickness was tried."], "structure": {"cell": {"a": 6.201, "c": 8.92}, "sites": [["Sc", "4a", 0, 0, 0.25], ["Sc", "8h", 0.2033, 0.7033, 0], ["Ag", "4b", 0, 0.5, 0.25], ["N", "4c", 0, 0, 0]], "relaxed_in": "r²SCAN", "starting_structure": "a calculated one from the Open Quantum Materials Database", "slab": {"atoms": 60, "thickness_A": 15.3, "surface_cell": {"a": 6.2, "b": 10.86, "gamma": 90.0}}}, "values": {"surface_energy_J_per_m2": 1.83, "work_function_eV": 3.15, "tensile_surface_stress_averaged_over_directions_N_per_m": 0.8, "outer_atoms_move_out_from_slab_middle_A": {"Sc": -0.3, "Ag": -0.13}}, "ground_state": {"method": "r²SCAN", "program": "dft", "energy_above_hull_meV_per_atom": 0, "magnetic_order": "none"}, "notes_on_the_results": {"notes": ["The cut breaks 29.7 Sc–Sc (3.15 Å), 23.7 Sc–Ag (2.85 to 3.43 Å) and 8.9 Sc–N (2.23 Å) bonds per nm², for the two new faces together.", "Another cut of this face gives 1.9 J/m², as the mean of its two sides.", "The remaining notes are on the crystal's structure and ground state.", "The crystal's relaxation began in space group C2/c with 10 atoms in the primitive cell, and ended within 0.03 Å of the higher symmetry of space group I4/mcm."]}, "run_times": {"this_property": ["The learned potential PET-OMat, first guess at the structure, which DFT may not use (10 atoms): 6 s on 4 vCPUs (AMD EPYC).", "The learned potential PET-OMat, screening and relaxations of candidate slabs, 3 runs (at most 112 atoms): from 48 s (1 face) to 3.0 min (12 faces) on 16 vCPUs, summing to 4.7 min.", "r²SCAN relaxation in a fixed cell (30 atoms, 36 k-points, cell with vacuum, 4 steps): 3.7 min on 4 vCPUs (Intel Xeon 6975P-C).", "r²SCAN relaxation in a fixed cell, 3 runs (cell with vacuum): from 2.3 min (30 atoms, 36 k-points, 7 steps) to 4.5 min (60 atoms, 24 k-points, 6 steps) on 16 vCPUs (Intel Xeon), summing to 9.4 min.", "r²SCAN single point, 3 runs: from 96 s (10 atoms, 1,215 k-points) to 4.5 min (30 atoms, 81 k-points, cell with vacuum) on 4 vCPUs (Intel Xeon 6975P-C), summing to 7.8 min.", "r²SCAN single point, 5 runs: from 62 s (10 atoms, 1,053 k-points) to 2.7 min (60 atoms, 45 k-points, cell with vacuum) on 16 vCPUs (Intel Xeon), summing to 9.3 min.", "Together these used 7.0 vCPU-hours.", "These runs were for 4 cuts of its faces together."]}}